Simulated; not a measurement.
{"formula": "CeMnGe", "space_group": "P4/nmm", "property": "orbital make-up of the electronic states", "method": {"name": "r²SCAN, with Löwdin's projections of the states", "program": "our DFT code", "known_error": "In our tests on 61 crystals, our DFT code and VASP agreed within 0.05 eV on a centre and 1 point on a share nine times in ten, but another choice of orbitals often changes a share by 10 to 60% of itself, and typically moves a centre by 0.1 eV, or by 0.3 for an early metal's d and 0.7 for a metal's p."}, "notes": ["Our DFT code projects the states on free atoms' orbitals, made orthogonal by Löwdin's method, and our own script averages over energy, so counts and shares are approximate.", "A shell's centre is the mean energy of the middle 80% of its filled states, over all its element's atoms, and its marks are the means around their 10% and 90% points. Its count includes its share of the bonds, so a formally empty shell has one too.", "Energies are from the Fermi level, and states are counted down to −12 eV, or −17 for Ce 5d, Ge 4s and Ge 4p. A shell may have gaps between its marks, so its centre is a mean and needn't be a level. Weight in a distant band can pull a mark far out, and the centre too.", "Densities of states are of both spins, and are converged to about 5%, except beside narrow peaks and in dips. Those at the Fermi level are averaged over about 0.1 eV, so beside a steep edge they take in its tail.", "The rest of the states lies in shells that aren't named, such as most elements' outer s, or in no orbital, as between the atoms. Most metals' empty p shells aren't projected on, so their neighbours' counts and shares take in part of that weight.", "The d shell of Ce is wide enough to take in part of the neighbours' states, so its weight in the filled states and at the Fermi level can be too high.", "These states are calculated without spin–orbit coupling, which would split Ce 4f.", "The remaining notes are on the crystal's structure and ground state.", "r²SCAN leaves the 4f electron of trivalent Ce at the Fermi level, which can make an insulator a metal. A partly filled 4f shell has several states in r²SCAN, and a calculation can end in one that is up to 0.1 eV per atom above the lowest.", "r²SCAN can give a metal moments that are too large, or that the real one lacks, and can choose the wrong order.", "r²SCAN's large moments on Mn made several metals' volumes over 5% too large in our tests."], "caution": "The crystal's structure or ground state is in some doubt; see the notes after the results.", "structure": {"origin_choice": 2, "cell": {"a": 4.205, "c": 7.432}, "sites": [["Ce", "2c", 0.25, 0.25, 0.3401], ["Mn", "2a", 0.75, 0.25, 0], ["Ge", "2c", 0.25, 0.25, 0.7895]], "relaxed_in": "r²SCAN", "starting_structure": "a calculated one from the Materials Project"}, "values": {"filled_shells": {"Ce 5d": {"electrons_per_atom": 2.2, "centre_eV": -2.18, "lower_mark_eV": -6.5, "upper_mark_eV": -0.5}, "Ce 4f": {"electrons_per_atom": 1.2, "centre_eV": -0.42, "lower_mark_eV": -1.5, "upper_mark_eV": -0.2}, "Mn 3d": {"electrons_per_atom": 5.5, "centre_eV": -3.47, "lower_mark_eV": -4.4, "upper_mark_eV": -1.5}, "Ge 4s": {"electrons_per_atom": 1.4, "centre_eV": -8.93, "lower_mark_eV": -9.6, "upper_mark_eV": -6.1}, "Ge 4p": {"electrons_per_atom": 3.3, "centre_eV": -2.67, "lower_mark_eV": -4.6, "upper_mark_eV": -1.2}}, "states_at_the_fermi_level_per_eV_per_atom": 0.32, "mean_states_per_eV_per_atom_in_ranges_from_the_fermi_level": {"−1.5 to 0 eV": 0.7, "−0.3 to 0 eV": 0.67, "0 to 0.3 eV": 0.66, "0 to 1.5 eV": 2.32}, "shares_at_the_fermi_level_percent": {"Ce 5d": 32, "Ce 4f": 28, "Mn 3d": 24, "Ge 4p": 6, "the rest": 11}, "states_at_the_fermi_level_per_eV_per_atom_of_its_element": {"Ce 5d": 0.31, "Ce 4f": 0.27, "Mn 3d": 0.23, "Ge 4s": 0.004, "Ge 4p": 0.054}}, "ground_state": {"method": "r²SCAN", "program": "our DFT code", "energy_above_hull_meV_per_atom": 0, "magnetic_order": "antiferromagnetic"}, "notes_on_the_results": {"notes": ["Within 1.5 eV of the Fermi level the density of states, per eV and atom and averaged over about 0.1 eV, is highest (4.85) at the upper end of that range. Within 1.5 eV of the Fermi level it is lowest (0.32) at the Fermi level.", "The remaining notes are on the crystal's structure and ground state.", "In its magnetic order, a distortion strains the crystal by up to 0.7% and shifts atoms by up to 0.03 Å, which is averaged out in the structure that is given."]}, "run_times": {"this_property": ["Our DFT code, r²SCAN single point with density of states (12 atoms, 243 k-points, 1,280-point k-mesh for the density of states, spin-polarised): 55 s on 16 vCPUs (AMD EPYC)."]}}